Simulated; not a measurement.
{"formula": "Sr5Bi2OS", "space_group": "P4/mmm", "property": "refractive index and optical absorption", "method": {"name": "r²SCAN+rVV10 by independent particles, moved to HSE06's gap, without excitons, local fields, phonons or spin–orbit coupling", "program": "dft", "known_error": "In our tests on 54 crystals with direct gaps over 1.2 eV, it missed the refractive index measured below the gap by 3% on average, while Abbe numbers were about a quarter too high, and absorption near the edge was often only half the measured."}, "notes": ["If p, d or f levels of Bi form a band edge, spin–orbit coupling mixes them, which can shrink the spread between polarisations.", "The onsets share the error of HSE06's gap. In our tests on 56 compounds of Tl, Pb or Bi, HSE06 without spin–orbit coupling missed the measured gap by 0.5 eV on average, and was usually too wide.", "The remaining notes are on the crystal's structure and ground state.", "Without spin–orbit coupling, the gap in r²SCAN+rVV10 of a compound of Pb, Bi or Po can be far wider than the real one, as it is in PbTe and Bi₂Te₃.", "With spin–orbit coupling a gap in r²SCAN+rVV10 is usually too narrow, so it needn't be nearer the real one than the gap without."], "caution": "Some of these results are doubtful; see the notes after them.", "values": {"refractive_index_at_long_wavelengths": 2.65, "electronic_permittivity": 7.04, "refractive_index_at_589_nm": 3.27, "refractive_index_at_589_nm_by_polarisation": {"across c": 3.22, "along c": 3.39}, "birefringence_at_long_wavelengths": 0.037, "birefringence_at_589_nm": 0.164, "abbe_number": null, "onset_of_direct_absorption_at_1_per_μm_eV": 1.51, "onset_above_band_gap_eV": 0.04, "onset_of_direct_absorption_at_10_per_μm_eV": 2.14, "direct_absorption_at_589_nm_per_μm": 7.7, "efficiency_of_an_ideal_solar_cell_0.5_μm_thick_by_direct_absorption_percent": 30.2}, "structure": {"cell": {"a": 4.886, "c": 11.716}, "sites": [["Sr", "1a", 0, 0, 0], ["Sr", "2e", 0, 0.5, 0.5], ["Sr", "2h", 0.5, 0.5, 0.2458], ["Bi", "2g", 0, 0, 0.2895], ["O", "1d", 0.5, 0.5, 0.5], ["S", "1c", 0.5, 0.5, 0]], "relaxed_in": "r²SCAN+rVV10", "starting_structure": "a calculated one from the Alexandria database"}, "ground_state": {"method": "r²SCAN+rVV10", "program": "dft", "energy_above_hull_meV_per_atom": 76, "magnetic_order": "none"}, "notes_on_the_results": {"notes": ["Every transition is moved up by 0.27 eV, which makes the least direct gap 1.47 eV, as in HSE06. That is also its band gap.", "The transition across r²SCAN+rVV10's least direct gap, at Γ, is allowed: its Kane energy 2|p|²/m is 3.11 eV, as a mean over polarisations (4.7 across c and 0.00 along c). That is summed over the 2 transitions within about 0.03 eV of the lowest.", "Some polarisation reaches 1 per μm at 1.50 eV, and at 2.08 eV all of them do, a spread of 0.58 eV. By axis, it is first reached at 1.50 eV across c and 2.08 eV along c.", "Up to 8 eV, the mean ε₂, smoothed by 0.1 eV, has peaks of 8.4 at 3.4 eV and 10 at 4.7 eV.", "Light of 589 nm lies above the direct gap, so the index there is the real part of a complex one, which we haven't tested and which can change fast with the wavelength. The mean index rises by 0.0175 from 656 to 486 nm, for an Abbe number of 129.9, which doesn't count, since the crystal absorbs at or near those wavelengths.", "Sunlight (AM1.5G) offers 29.9 mA/cm² above the band gap of 1.47 eV, of which a film 500 nm thick on a mirror, with no reflection at its front, absorbs 27.9. With only the radiative loss of a perfect absorber with that gap, a film's efficiency would be 30.2%.", "Spin–orbit coupling, which is left out, narrows the least direct gap by 0.57 eV, and may move the onsets by as much. The absorption at 589 nm could then be much stronger. A solar cell's efficiency could be far from this one."]}, "run_times": {"this_property": ["HSE06 single point (9 atoms, 64 k-points): 14 s on 16 vCPUs (AMD EPYC).", "r²SCAN+rVV10 single point with independent-particle optics (9 atoms, 64 k-points, 121 bands, k·p interpolation between the k-points): 44 s on 4 vCPUs (AMD EPYC).", "r²SCAN+rVV10 single point with independent-particle optics (9 atoms, 64 k-points, 1 k-point for the optics, 40 empty bands): 18 s on 4 vCPUs (AMD EPYC).", "Together these used 7.9 vCPU-minutes."]}}